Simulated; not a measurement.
{"series": "Ions by the loss of Et from GaMeₙEt, in the gas", "what_changes": "the number of Me ligands, n", "about": "These values are gathered from the members' own records, and the series may have further members that aren't given here. A pair of members is compared in the methods that have both. The methods disagree on it if two put it in opposite orders, each by more than any stated margin, and it's otherwise too close to tell if one is within that margin. Signs are counted likewise. A percentage is null where the mean size is within the margin. Agreement between methods doesn't show that they're right.", "quantities": [{"quantity": "the threshold at 0 K of dissociative attachment, with the electron on what is lost, in eV", "methods_and_checks": ["A threshold is the least energy that an electron has to bring for the parts at rest, with no barrier or resonance calculated, and a negative one means that the step gives out energy. Single points in PySCF, in a triple-zeta basis with diffuse functions (quadruple zeta for CCSD(T)), on ωB97X-D3(BJ) structures, with a shared spin–orbit shift and, unless the value is vertical, zero-point energy. A member may never have been made. Each ion has the lowest form that any start reached. Other isomers weren't searched for, and may lie lower. Thresholds of attachment aren't checked against measurements."], "members": [{"member": "e⁻ + GaEt → Ga + C2H5⁻", "ωB97M-V": 2.64, "PBE0-D3(BJ)": 2.71, "r²SCAN-D4": 2.65, "B2GP-PLYP-D3(BJ)": 2.74, "CCSD(T)": 2.66}, {"member": "e⁻ + GaMeEt → GaMe + C2H5⁻", "ωB97M-V": 1.4, "PBE0-D3(BJ)": 1.62, "r²SCAN-D4": 1.64, "B2GP-PLYP-D3(BJ)": 1.54, "CCSD(T)": 1.41}, {"member": "e⁻ + GaMe2Et → GaMe2 + C2H5⁻", "ωB97M-V": 3.25, "PBE0-D3(BJ)": 3.27, "r²SCAN-D4": 3.18, "B2GP-PLYP-D3(BJ)": 3.31, "CCSD(T)": 3.3}], "agreement": {"margin": 0.05, "all methods": {"on_each_member's_sign": {"agree": 3, "disagree": 0}, "on_each_pair's_order": {"agree": 3, "disagree": 0}}, "PBE0-D3(BJ) against ωB97M-V": {"on_each_member's_sign": {"agree": 3, "disagree": 0}, "on_each_pair's_order": {"agree": 3, "disagree": 0}, "mean_difference": 0.103, "mean_absolute_difference_as_percent_of_the_mean_size": 4.3, "mean_absolute_difference_in_changes_between_members_as_percent_of_their_mean_size": 10.8}, "r²SCAN-D4 against ωB97M-V": {"on_each_member's_sign": {"agree": 3, "disagree": 0}, "on_each_pair's_order": {"agree": 3, "disagree": 0}, "mean_difference": 0.06, "mean_absolute_difference_as_percent_of_the_mean_size": 4.4, "mean_absolute_difference_in_changes_between_members_as_percent_of_their_mean_size": 16.8}, "B2GP-PLYP-D3(BJ) against ωB97M-V": {"on_each_member's_sign": {"agree": 3, "disagree": 0}, "on_each_pair's_order": {"agree": 3, "disagree": 0}, "mean_difference": 0.1, "mean_absolute_difference_as_percent_of_the_mean_size": 4.1, "mean_absolute_difference_in_changes_between_members_as_percent_of_their_mean_size": 4.3}, "CCSD(T) against ωB97M-V": {"on_each_member's_sign": {"agree": 3, "disagree": 0}, "on_each_pair's_order": {"agree": 3, "disagree": 0}, "mean_difference": 0.0267, "mean_absolute_difference_as_percent_of_the_mean_size": 1.1, "mean_absolute_difference_in_changes_between_members_as_percent_of_their_mean_size": 2.2}}}, {"quantity": "the threshold at 0 K of dissociative ionisation, in eV", "methods_and_checks": ["A threshold is the least energy that an electron has to bring for the parts at rest, with no barrier or resonance calculated, and a negative one means that the step gives out energy. Single points in PySCF, in a triple-zeta basis with diffuse functions (quadruple zeta for CCSD(T)), on ωB97X-D3(BJ) structures, with a shared spin–orbit shift and, unless the value is vertical, zero-point energy. A member may never have been made. Each ion has the lowest form that any start reached. Other isomers weren't searched for, and may lie lower. The check that follows covers only the members that are marked as within it. On 16 measured thresholds of dissociative ionisation (of halomethanes, three hydrides and three carbonyls), ωB97M-V is off by a mean of 0.25 eV (2.1%), which passes the limit of 3% that was set beforehand, as do its trends."], "members": [{"member": "e⁻ + GaEt → Ga⁺ + C2H5 + 2 e⁻", "ωB97M-V": 8.31, "PBE0-D3(BJ)": 8.36, "r²SCAN-D4": 8.37, "B2GP-PLYP-D3(BJ)": 8.35, "CCSD(T)": 8.41}, {"member": "e⁻ + GaMeEt → GaMe⁺ + C2H5 + 2 e⁻", "ωB97M-V": 8.97, "PBE0-D3(BJ)": 8.95, "r²SCAN-D4": 8.92, "B2GP-PLYP-D3(BJ)": 8.96, "CCSD(T)": 9.07}, {"member": "e⁻ + GaMe2Et → GaMe2⁺ + C2H5 + 2 e⁻", "ωB97M-V": 8.89, "PBE0-D3(BJ)": 8.79, "r²SCAN-D4": 8.74, "B2GP-PLYP-D3(BJ)": 8.85, "CCSD(T)": 9.03}], "agreement": {"margin": 0.05, "all methods": {"on_each_member's_sign": {"agree": 3, "disagree": 0}, "on_each_pair's_order": {"agree": 2, "disagree": 0, "too_close_to_tell": 1}}, "PBE0-D3(BJ) against ωB97M-V": {"on_each_member's_sign": {"agree": 3, "disagree": 0}, "on_each_pair's_order": {"agree": 3, "disagree": 0}, "mean_difference": -0.0233, "mean_absolute_difference_as_percent_of_the_mean_size": 0.6, "mean_absolute_difference_in_changes_between_members_as_percent_of_their_mean_size": 22.7}, "r²SCAN-D4 against ωB97M-V": {"on_each_member's_sign": {"agree": 3, "disagree": 0}, "on_each_pair's_order": {"agree": 3, "disagree": 0}, "mean_difference": -0.0467, "mean_absolute_difference_as_percent_of_the_mean_size": 1.0, "mean_absolute_difference_in_changes_between_members_as_percent_of_their_mean_size": 31.8}, "B2GP-PLYP-D3(BJ) against ωB97M-V": {"on_each_member's_sign": {"agree": 3, "disagree": 0}, "on_each_pair's_order": {"agree": 3, "disagree": 0}, "mean_difference": -0.00333, "mean_absolute_difference_as_percent_of_the_mean_size": 0.3, "mean_absolute_difference_in_changes_between_members_as_percent_of_their_mean_size": 12.1}, "CCSD(T) against ωB97M-V": {"on_each_member's_sign": {"agree": 3, "disagree": 0}, "on_each_pair's_order": {"agree": 2, "disagree": 0, "too_close_to_tell": 1}, "mean_difference": 0.113, "mean_absolute_difference_as_percent_of_the_mean_size": 1.3, "mean_absolute_difference_in_changes_between_members_as_percent_of_their_mean_size": 6.1}}}, {"quantity": "the threshold at 0 K of dissociative attachment, with the electron on what remains, in eV", "methods_and_checks": ["A threshold is the least energy that an electron has to bring for the parts at rest, with no barrier or resonance calculated, and a negative one means that the step gives out energy. Single points in PySCF, in a triple-zeta basis with diffuse functions (quadruple zeta for CCSD(T)), on ωB97X-D3(BJ) structures, with a shared spin–orbit shift and, unless the value is vertical, zero-point energy. A member may never have been made. Each ion has the lowest form that any start reached. Other isomers weren't searched for, and may lie lower. Thresholds of attachment aren't checked against measurements."], "members": [{"member": "e⁻ + GaEt → Ga⁻ + C2H5", "note": "One determinant may give only part of the spin–orbit lowering of the free Ga⁻, so thresholds that produce it may be too high.", "ωB97M-V": 2.22, "PBE0-D3(BJ)": 1.99, "r²SCAN-D4": 1.79, "B2GP-PLYP-D3(BJ)": 2.23, "CCSD(T)": 2.18}, {"member": "e⁻ + GaMe2Et → GaMe2⁻ + C2H5", "ωB97M-V": 2.03, "PBE0-D3(BJ)": 2.0, "r²SCAN-D4": 1.85, "B2GP-PLYP-D3(BJ)": 2.04, "CCSD(T)": 2.03}], "agreement": {"margin": 0.05, "all methods": {"on_each_member's_sign": {"agree": 2, "disagree": 0}, "on_each_pair's_order": {"agree": 0, "disagree": 1}}, "PBE0-D3(BJ) against ωB97M-V": {"on_each_member's_sign": {"agree": 2, "disagree": 0}, "on_each_pair's_order": {"agree": 0, "disagree": 0, "too_close_to_tell": 1}, "mean_difference": -0.13, "mean_absolute_difference_as_percent_of_the_mean_size": 6.1, "mean_absolute_difference_in_changes_between_members_as_percent_of_their_mean_size": 105.3}, "r²SCAN-D4 against ωB97M-V": {"on_each_member's_sign": {"agree": 2, "disagree": 0}, "on_each_pair's_order": {"agree": 0, "disagree": 1}, "mean_difference": -0.305, "mean_absolute_difference_as_percent_of_the_mean_size": 14.4, "mean_absolute_difference_in_changes_between_members_as_percent_of_their_mean_size": 131.6}, "B2GP-PLYP-D3(BJ) against ωB97M-V": {"on_each_member's_sign": {"agree": 2, "disagree": 0}, "on_each_pair's_order": {"agree": 1, "disagree": 0}, "mean_difference": 0.01, "mean_absolute_difference_as_percent_of_the_mean_size": 0.5, "mean_absolute_difference_in_changes_between_members_as_percent_of_their_mean_size": 0.0}, "CCSD(T) against ωB97M-V": {"on_each_member's_sign": {"agree": 2, "disagree": 0}, "on_each_pair's_order": {"agree": 1, "disagree": 0}, "mean_difference": -0.02, "mean_absolute_difference_as_percent_of_the_mean_size": 0.9, "mean_absolute_difference_in_changes_between_members_as_percent_of_their_mean_size": 21.1}}}]}